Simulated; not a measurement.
{"formula": "Na2ZnGeO4", "space_group": "Pc", "property": "electric field gradients and quadrupole couplings", "method": {"name": "r²SCAN", "program": "dft", "known_error": "In our tests on 74 crystals, 83 quadrupole couplings of various elements lay typically 10% from the measured ones, and within 25% four times in five, though small ones can be far off."}, "notes": ["The gradients are for atoms at rest. Vzz is the tensor's principal value of largest size. A coupling is the size of eQVzz/h, for the isotope's tabulated quadrupole moment Q (Stone, IAEA, INDC(NDS)-0833, 2021). A site's number counts its element's sites in the structure's order.", "The remaining notes are on the crystal's structure and ground state.", "The gap in r²SCAN is typically 20 to 30% too narrow, by our tests."], "structure": {"cell": {"a": 5.314, "b": 5.573, "c": 8.9, "beta": 126.57}, "sites": [["Na", "2a", 0, 0.1793, 0], ["Na", "2a", 0.2526, 0.3197, 0.7552], ["Zn", "2a", 0.5157, 0.1864, 0.5054], ["Ge", "2a", 0.7675, 0.3157, 0.2527], ["O", "2a", 0.1222, 0.2939, 0.2784], ["O", "2a", 0.4788, 0.1544, 0.0501], ["O", "2a", 0.658, 0.3795, 0.7268], ["O", "2a", 0.8331, 0.206, 0.4584]], "relaxed_in": "r²SCAN", "starting_structure": "a measured one from the Crystallography Open Database"}, "values": {"sites": {"Na1": {"Vzz_1e21_V_per_m2": -0.66, "asymmetry": 0.36, "Vzz_axis": "at 31° to its shortest bond (to O)", "isotope": "23Na", "quadrupole_coupling_size_MHz": 1.66, "highest_NQR_line_MHz": 0.85}, "Na2": {"Vzz_1e21_V_per_m2": -0.94, "asymmetry": 0.62, "Vzz_axis": "at 25° to its shortest bond (to O)", "isotope": "23Na", "quadrupole_coupling_size_MHz": 2.35, "highest_NQR_line_MHz": 1.25}, "Zn": {"Vzz_1e21_V_per_m2": 0.97, "asymmetry": 0.66, "isotope": "67Zn", "quadrupole_coupling_size_MHz": 2.87, "highest_NQR_line_MHz": 0.803}, "Ge": {"Vzz_1e21_V_per_m2": -0.76, "asymmetry": 0.38, "isotope": "73Ge", "quadrupole_coupling_size_MHz": 3.59, "highest_NQR_line_MHz": 0.591}, "O1": {"Vzz_1e21_V_per_m2": 8.85, "asymmetry": 0.43, "isotope": "17O", "quadrupole_coupling_size_MHz": 5.48, "highest_NQR_line_MHz": 1.59}, "O2": {"Vzz_1e21_V_per_m2": 9.01, "asymmetry": 0.41, "isotope": "17O", "quadrupole_coupling_size_MHz": 5.58, "highest_NQR_line_MHz": 1.62}, "O3": {"Vzz_1e21_V_per_m2": 8.9, "asymmetry": 0.38, "isotope": "17O", "quadrupole_coupling_size_MHz": 5.51, "highest_NQR_line_MHz": 1.61}, "O4": {"Vzz_1e21_V_per_m2": 9.09, "asymmetry": 0.43, "isotope": "17O", "quadrupole_coupling_size_MHz": 5.63, "highest_NQR_line_MHz": 1.63}}}, "ground_state": {"method": "r²SCAN", "program": "dft", "energy_above_hull_meV_per_atom": 0, "magnetic_order": "none"}, "run_times": {"this_property": ["r²SCAN single point with electric field gradients (16 atoms, 200 k-points): 11 s on 16 vCPUs (AMD EPYC)."]}}